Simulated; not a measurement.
{"series": "Reduction of Mn(III) with 3 × L, at a net charge of 0, to Mn(II), with no proton", "what_changes": "the ligand L", "about": "These values are gathered from the members' own records, and the series may have further members that aren't given here. A pair of members is compared in the methods that have both. The methods disagree on it if two put it in opposite orders, each by more than any stated margin, and it's otherwise too close to tell if one is within that margin. Signs are counted likewise. A percentage is null where the mean size is within the margin. Agreement between methods doesn't show that they're right.", "quantities": [{"quantity": "standard potential against the hydrogen electrode, in V, with 12 outer waters", "methods_and_checks": ["Single points in def2-TZVPD and SMD water, with any CCSD(T) in a local approximation (DLPNO) and near its basis limit, on B3LYP-D4's structures and vibrations of the lowest forms that a learned potential proposed, at 25 °C. Any CCSD(T) has ωB97M-V's outer waters. All methods share their arrangements, which scatter by about 6 kJ/mol a solute, so small differences between members may be chance. Against 76 potentials that were measured, or follow from measured constants, ωB97M-V's values with 12 outer waters were 0.20 V off on average (34% of their mean size), with a mean error of +0.12. The other methods' average misses were: PBE0-D3(BJ) 0.19, r²SCAN-D4 0.31, CCSD(T) 0.08 (on 12). Between like-charged cases that differ only in the ion or the ligand, the 104 changes were off by 35% of their measured mean size, and 96% of the 83 of 0.2 V or more had the right sign. Within one oxidation state, the 46 changes were off by 14% of their measured mean size, and 100% of the 35 of 0.2 V or more had the right sign. The check of ωB97M-V, whose marks were 0.3 V, 50% and 85%, was passed."], "members": [{"member": "chloride", "note": "[MnCl₃(H₂O)₃] + e⁻ ⇌ [MnCl₃(H₂O)₂]⁻ + H₂O.", "ωB97M-V": 1.41, "PBE0-D3(BJ)": 1.43, "r²SCAN-D4": 0.86}, {"member": "fluoride", "note": "[MnF₃(H₂O)₃] + e⁻ ⇌ [MnF₃(H₂O)₃]⁻.", "ωB97M-V": 0.7, "PBE0-D3(BJ)": 0.68, "r²SCAN-D4": 0.2}, {"member": "peroxide", "note": "[Mn(HO₂)₂(H₂O₂)(OH)(H₂O)₂] + e⁻ ⇌ [Mn(HO₂)₃(H₂O)₃]⁻.", "ωB97M-V": 0.28, "PBE0-D3(BJ)": 0.21, "r²SCAN-D4": -0.37}], "agreement": {"margin": 0.05, "all methods": {"on_each_member's_sign": {"agree": 2, "disagree": 1}, "on_each_pair's_order": {"agree": 3, "disagree": 0}}, "PBE0-D3(BJ) against ωB97M-V": {"on_each_member's_sign": {"agree": 3, "disagree": 0}, "on_each_pair's_order": {"agree": 3, "disagree": 0}, "mean_difference": -0.0233, "mean_absolute_difference_as_percent_of_the_mean_size": 4.6, "mean_absolute_difference_in_changes_between_members_as_percent_of_their_mean_size": 8.0}, "r²SCAN-D4 against ωB97M-V": {"on_each_member's_sign": {"agree": 2, "disagree": 1}, "on_each_pair's_order": {"agree": 3, "disagree": 0}, "mean_difference": -0.567, "mean_absolute_difference_as_percent_of_the_mean_size": 71.1, "mean_absolute_difference_in_changes_between_members_as_percent_of_their_mean_size": 13.3}}}, {"quantity": "standard potential against the hydrogen electrode, in V, with no outer waters", "methods_and_checks": ["Single points in def2-TZVPD and SMD water, with any CCSD(T) in a local approximation (DLPNO) and near its basis limit, on B3LYP-D4's structures and vibrations of the lowest forms that a learned potential proposed, at 25 °C. Each species' form was chosen by ωB97M-V, allowing for outer waters, and so needn't be its lowest without them, or in another method. Against 76 potentials that were measured, or follow from measured constants, ωB97M-V's values with no outer waters were 0.47 V off on average (83% of their mean size), with a mean error of +0.43. The other methods' average misses were: PBE0-D3(BJ) 0.36, r²SCAN-D4 0.27, LC-ωPBE-D3(BJ) 0.44, CCSD(T) 0.29 (on 12). Between like-charged cases that differ only in the ion or the ligand, the 104 changes were off by 29% of their measured mean size, and 99% of the 83 of 0.2 V or more had the right sign. Within one oxidation state, the 46 changes were off by 18% of their measured mean size, and 100% of the 35 of 0.2 V or more had the right sign. The check of ωB97M-V, whose marks were 0.3 V, 50% and 85%, was missed."], "members": [{"member": "chloride", "note": "[MnCl₃(H₂O)₃] + e⁻ ⇌ [MnCl₃(H₂O)₂]⁻ + H₂O.", "ωB97M-V": 1.52, "PBE0-D3(BJ)": 1.22, "r²SCAN-D4": 0.72, "LC-ωPBE-D3(BJ)": 1.36}, {"member": "fluoride", "note": "[MnF₃(H₂O)₃] + e⁻ ⇌ [MnF₃(H₂O)₃]⁻.", "ωB97M-V": 0.31, "PBE0-D3(BJ)": 0.08, "r²SCAN-D4": -0.41, "LC-ωPBE-D3(BJ)": 0.12}, {"member": "peroxide", "note": "[Mn(HO₂)₂(H₂O₂)(OH)(H₂O)₂] + e⁻ ⇌ [Mn(HO₂)₃(H₂O)₃]⁻.", "ωB97M-V": 0.01, "PBE0-D3(BJ)": -0.3, "r²SCAN-D4": -0.78, "LC-ωPBE-D3(BJ)": -0.25}], "agreement": {"margin": 0.05, "all methods": {"on_each_member's_sign": {"agree": 1, "disagree": 1, "too_close_to_tell": 1}, "on_each_pair's_order": {"agree": 3, "disagree": 0}}, "PBE0-D3(BJ) against ωB97M-V": {"on_each_member's_sign": {"agree": 2, "disagree": 0, "too_close_to_tell": 1}, "on_each_pair's_order": {"agree": 3, "disagree": 0}, "mean_difference": -0.28, "mean_absolute_difference_as_percent_of_the_mean_size": 45.7, "mean_absolute_difference_in_changes_between_members_as_percent_of_their_mean_size": 5.3}, "r²SCAN-D4 against ωB97M-V": {"on_each_member's_sign": {"agree": 1, "disagree": 1, "too_close_to_tell": 1}, "on_each_pair's_order": {"agree": 3, "disagree": 0}, "mean_difference": -0.77, "mean_absolute_difference_as_percent_of_the_mean_size": 125.5, "mean_absolute_difference_in_changes_between_members_as_percent_of_their_mean_size": 5.3}, "LC-ωPBE-D3(BJ) against ωB97M-V": {"on_each_member's_sign": {"agree": 2, "disagree": 0, "too_close_to_tell": 1}, "on_each_pair's_order": {"agree": 3, "disagree": 0}, "mean_difference": -0.203, "mean_absolute_difference_as_percent_of_the_mean_size": 33.2, "mean_absolute_difference_in_changes_between_members_as_percent_of_their_mean_size": 6.6}}}]}